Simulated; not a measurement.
{"formula": "Y2Co2AlSn3", "space_group": "Cm", "property": "Bader charges", "method": {"name": "r²SCAN, with Bader's analysis of the density", "program": "our DFT code", "known_error": "In our tests on over 100 crystals, our DFT code's and VASP's mean charges of an element differed by 0.01 e in the median, and by about 0.3 e at most, in perchlorates, where our DFT code's match a calculation with all the electrons."}, "notes": ["Sites are numbered by element in the order of the structure's list, and are given only where an element's atoms differ by 0.05 e or more.", "A Bader charge is not an oxidation state: in a salt it's usually smaller, and in an alloy it also counts how the atoms share the space.", "Our own script averages the atoms' charges, and gives any maximum of the density on a bond between two like atoms of a non-metal or metalloid to those atoms.", "Electrons between the atoms, as in an electride, count as an atom's unless the density has a maximum there.", "The values leave out spin–orbit coupling.", "The remaining notes are on the crystal's structure and ground state.", "r²SCAN puts the magnetic metals Cr, Fe and Co too low in energy beside many of their compounds, so one that has been made can seem unstable, most of all where that element is among its competing phases."], "values": {"mean_charges_e": {"Y": 1.59, "Co": -1.28, "Al": 0.97, "Sn": -0.53}, "charges_of_unlike_sites_e": {"Co1": -1.44, "Co2": -1.11, "Sn1": -0.45, "Sn2": -0.62, "Sn3": -0.53}, "mean_basin_volumes_Å3": {"Y": 16.1, "Co": 18.8, "Al": 12.8, "Sn": 24.7}}, "structure": {"cell": {"a": 10.523, "b": 4.186, "c": 7.115, "beta": 89.89}, "sites": [["Y", "2a", 0, 0, 0], ["Y", "2a", 0.1317, 0, 0.516], ["Co", "2a", 0.268, 0, 0.996], ["Co", "2a", 0.8456, 0, 0.5024], ["Al", "2a", 0.7239, 0, 0.8063], ["Sn", "2a", 0.4158, 0, 0.2986], ["Sn", "2a", 0.4155, 0, 0.7074], ["Sn", "2a", 0.7046, 0, 0.1969]], "relaxed_in": "r²SCAN", "starting_structure": "a calculated one from the Open Quantum Materials Database"}, "ground_state": {"method": "r²SCAN", "program": "our DFT code", "energy_above_hull_meV_per_atom": 135, "magnetic_order": "none"}, "run_times": {"this_property": ["Our DFT code, r²SCAN single point with Bader charges (8 atoms, 576 k-points): 30 s on 16 vCPUs (AMD EPYC)."]}}